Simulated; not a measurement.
{"fragment": "Cl", "formula": "Cl", "covered_by": "F*, 20 in the cell, or 14.8 a nm²", "face": "Mo₃Si(110)", "about": "Part of a network of reactions for the thermal atomic layer deposition of Mo3Si on itself. The slab was cut from the crystal at rev-vdW-DF2's lattice (a = 4.891 Å), and is 6.7 Å thick, with its lowest 44% of atoms held and Si outermost. In rev-vdW-DF2 it had the lowest surface energy of 15 endings of 5 low-index faces that aren't polar, each in its smallest cell, at chemical potentials midway between those of the film's equilibria with its two neighbouring solids. In rev-vdW-DF2's tests of this slab with Cl, CO and an adatom, a finer k-mesh than the energies' moved an energy of adsorption by up to 0.008 eV (0.5%), a wider cell (where the site was the same) by 0.005 eV (0.3%), and more held layers by 0.05 eV (3.1%), where the percentages are of those energies' mean size.", "method": "Plane-wave PAW DFT in our DFT code. rev-vdW-DF2 made the structures and vibrations, from starts that learned potentials proposed, and r²SCAN+rVV10, optB88-vdW and RPBE are single points on those structures. optB88-vdW is close kin to rev-vdW-DF2, so their agreement shows little. RPBE has no dispersion, so it binds large fragments too weakly, to the slab and to each other. A star marks what is adsorbed. Energies are electronic, with no zero-point energy unless they say so. PET-MAD ran with D3 dispersion. The slab is Mo48Si24, with its lowest 32 atoms held, in a cell of 1.35 nm² by 22.5 Å, with a dipole correction. Its k-mesh is 2×2 shifted for structures and 3×3 shifted for energies, which are extrapolated from a Gaussian smearing of 0.2 eV. Each energy had a search for lower electronic states. rev-vdW-DF2's also tested for a magnet, and the other methods have spin only where it found one. In a bond or a structure the slab's atoms are marked (s) and the layer's (l), and z is from the slab's highest atom under the layer alone. Atoms count as bonded within 1.22 times the sum of their covalent radii plus 0.1 Å, and hollows of different stacking aren't told apart. Wavenumbers are with the slab held still, so by the reduced mass the stretch of a bond to one of its atoms is too low, by up to about half where that atom is much the lighter. The layer is held still too, so the stretch of a heavy atom's bond to one of its light atoms can be several times too low. The layer's copies are spectators, and whatever the equation names is added to them. Every structure has that same count, which stay whole on the slab but are arranged anew, and its energy is taken against the layer alone, as its own search arranged it, which needn't be the lowest way. What is added can squeeze the spectators into the rest of a small cell, which can cost more than on a wide face at this coverage. Only a metal atom that is added, bare or in a complex, may bond to spectators, and not if one of its ligands is their like. Any other bond to one counts as another species, and so as another step. Whether such a layer would form, or last at a process's temperature, isn't tested here.", "the_layer_alone_in_rev-vdW-DF2": {"copies_by_their_bonds": {"F to 1 Mo and 1 Si": 13, "F to 1 Si": 7}, "it_rebuilds_the_face": "It moves atoms of the slab by up to about 1.2 Å."}, "known_errors": ["Against 9 binding energies of H, O and small molecules on Ru, Rh and Ir, derived from measurements, the mean absolute error was 0.33 eV (29% of the mean size) in rev-vdW-DF2, 0.49 (43%) in r²SCAN+rVV10, 0.33 (29%) in optB88-vdW and 0.29 (25%) in RPBE. In rev-vdW-DF2, all of them were too strong. RPBE's error is mostly that of NH₃ and two alkanes, which it binds too weakly or not at all. In rev-vdW-DF2, 7 differences between them of over 0.2 eV (0.61 on average) were 25% off, and 100% had the right sign. So rev-vdW-DF2 missed our pass mark (0.2 eV and 25%, with differences under 50% off and 85% right in sign). Trends between faces are barely tested. No measured case had a halogen, a precursor or a large ligand, or was on Mo or a compound.", "That check is of clean faces. Among spectators only two values were checked, water's binding among O on Ru and CO's barrier to burning among O on Rh (with 0.44 of a layer, against the measured 0.5), and the mean absolute error was 0.18 eV (20% of the mean size) in rev-vdW-DF2, 0.33 (37%) in r²SCAN+rVV10, 0.18 (21%) in optB88-vdW and 0.27 (30%) in RPBE. These are too few for a pass.", "A lower arrangement may exist. A fragment that is no step's reactant has seldom had such a start.", "Of 161 random states and tops on covered faces, a search twice as long from another seed found one lower by over 0.1 eV for 29 (18%), by 1.12 eV at most, and only a higher one for 25. It found one for 1 of the 2 that had none.", "In 14 random cases with no spin in the narrower cells, VASP's r²SCAN+rVV10 gave the saddles' heights over their two ends within 0.008 eV of this program's on average (1.0% of their mean size), and 0.04 eV at worst."], "search": "The learned potential PET-MAD relaxed 116 starts, and then 64 changes to the lowest. Some were set aside, as one of the slab's atoms left its site (6 starts). Another learned potential relaxed the lowest again. DFT relaxed 5 of the proposed structures.", "reaction": "Cl(g) → Cl*", "its_energy_eV": {"covered": {"rev-vdW-DF2": -3.23, "r²SCAN+rVV10": -3.34, "optB88-vdW": -3.26, "RPBE": -2.44, "range": "0.90 eV, 29% of their mean size (0.11 eV without RPBE)", "signs": "agree"}, "clean": {"rev-vdW-DF2": -3.34, "r²SCAN+rVV10": -3.35, "optB88-vdW": -3.31, "RPBE": -2.87}}, "rise_from_the_clean_face_eV": {"rev-vdW-DF2": 0.11, "r²SCAN+rVV10": 0.01, "optB88-vdW": 0.06, "RPBE": 0.43, "range": "0.42 eV, 275% of their mean size (0.10 eV without RPBE)", "signs": "too near zero to tell"}, "in_rev-vdW-DF2": {"bonded": "Cl to 2 Mo", "bonded_on_the_clean_face": "Cl to 1 Mo and 1 Si", "bonds_to_the_slab_Å": {"Cl1–Mo(s)": [2.47, 2.55]}, "bader_charge_e": -0.48, "work_function_eV": {"the_layer_alone": 6.29, "with_it": 6.27}, "wavenumbers_cm-1": "166 193 258", "to_the_nearest_spectators_Å": ["Cl1–F(l) 2.73", "Cl1–F(l) 2.89", "Cl1–F(l) 2.92"], "structure_Å": "Cl1 0.00 0.00 0.66; Mo(s) -1.65 -0.20 -1.28; Mo(s) 1.34 0.27 -1.39; F(l) 1.06 -2.49 0.33; F(l) -1.58 2.39 0.31; F(l) -2.92 0.08 0.56"}, "notes_on_the_results": {"doubts": ["Cl*, with the layer, moves an atom of the slab by about 1.22 Å, so it doesn't simply lie on the face as that was cut."]}, "run_times": ["a search for a fragment's layers with the learned potential PET-MAD (104 atoms): 5,550 s on 16 vCPUs (AMD EPYC).", "anneals by molecular dynamics, and relaxations with a learned potential, and not DFT (92 atoms): 136 s on one shared H100.", "relaxations with a learned potential, and not DFT, 2 runs (92 to 93 atoms): 2 s each on one shared H100.", "rev-vdW-DF2 relaxation of a slab in our DFT code, 10 runs (92 to 93 atoms): 62 to 319 s each on 16 vCPUs (AMD EPYC, Intel Xeon).", "rev-vdW-DF2 single point on a slab in our DFT code, with a search for lower electronic states, 3 runs (92 to 93 atoms): 34 to 415 s each on 16 vCPUs (Intel Xeon).", "a search for a fragment's poses with the learned potential PET-MAD (73 atoms): 57 s on 16 vCPUs (AMD EPYC).", "a search for a fragment's poses among spectators with the learned potential PET-MAD (93 atoms): 797 s on 16 vCPUs (AMD EPYC).", "r²SCAN+rVV10 single point on a slab in our DFT code, with a search for lower electronic states, 2 runs (92 to 93 atoms): 133 to 704 s each on 16 vCPUs (AMD EPYC, Intel Xeon).", "optB88-vdW single point on a slab in our DFT code, with a search for lower electronic states, 2 runs (92 to 93 atoms): 48 to 87 s each on 16 vCPUs (AMD EPYC).", "RPBE single point on a slab in our DFT code, with a search for lower electronic states, 2 runs (92 to 93 atoms): 63 to 103 s each on 16 vCPUs (AMD EPYC, Intel Xeon).", "rev-vdW-DF2 force constants of an adsorbate by finite differences in our DFT code (93 atoms): 270 s on 16 vCPUs (Intel Xeon)."]}